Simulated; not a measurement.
{"formula": "NiAgAu2", "space_group": "P4/mmm", "property": "Bader charges", "method": {"name": "r²SCAN, with Bader's analysis of the density", "program": "our DFT code", "known_error": "In our tests on over 100 crystals, our DFT code's and VASP's mean charges of an element differed by 0.01 e in the median, and by about 0.3 e at most, in perchlorates, where our DFT code's match a calculation with all the electrons."}, "notes": ["A Bader charge is not an oxidation state: in a salt it's usually smaller, and in an alloy it also counts how the atoms share the space.", "Our own script averages the atoms' charges, and gives any maximum of the density on a bond between two like atoms of a non-metal or metalloid to those atoms.", "Electrons between the atoms, as in an electride, count as an atom's unless the density has a maximum there.", "The values leave out spin–orbit coupling."], "caution": "The crystal's structure or ground state is in some doubt; see the notes after the results.", "structure": {"cell": {"a": 2.92, "c": 7.355}, "sites": [["Ni", "1a", 0, 0, 0], ["Ag", "1b", 0, 0, 0.5], ["Au", "2h", 0.5, 0.5, 0.2222]], "relaxed_in": "r²SCAN", "starting_structure": "a calculated one from the Alexandria database"}, "values": {"mean_charges_e": {"Ni": 0.37, "Ag": 0.21, "Au": -0.29}, "mean_basin_volumes_Å3": {"Ni": 10.6, "Ag": 15.8, "Au": 18.2}}, "ground_state": {"method": "r²SCAN", "program": "our DFT code", "energy_above_hull_meV_per_atom": 74, "magnetic_order": "antiferromagnetic"}, "notes_on_the_results": {"notes": ["The remaining notes are on the crystal's structure and ground state.", "Only some starts reach its moments, and DFT often gives such a metal moments that the real one lacks, so this one's may not be real."]}, "run_times": {"this_property": ["Our DFT code, r²SCAN single point with Bader charges (8 atoms, 1,728 k-points, spin-polarised): 40 s on 16 vCPUs (AMD EPYC)."]}}